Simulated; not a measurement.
{"formula": "Cs2KTbCl6", "space_group": "Fm-3m", "property": "lattice thermal conductivity", "of": {"temperature_K": 300}, "method": {"name": "harmonic phonons by finite displacements in r²SCAN+rVV10", "program": "Our DFT code for the forces and phonopy 4.13 for the interpolation, with our own scripts for the force constants and sums", "known_error": "In our tests of r²SCAN, 11 of 136 crystals with a measured structure had an imaginary mode, and in 7 crystals whose lowest mode was at 20i to 73i cm⁻¹, VASP's lay within 9 cm⁻¹ of it."}, "notes": ["Our tests of these vibrations against measurement had no crystal with a partly filled 4f shell in the core.", "The remaining notes are on the crystal's structure and ground state.", "A real form can lie above another if it is made at high pressure or temperature. DFT can also misrank two forms, as r²SCAN puts rutile above anatase, and hcp Co above bcc.", "Tb is calculated as trivalent, with its 4f electrons held in the core, so their moment and levels are left out. Its PAW file is pslibrary's, regenerated with an added f projector that was set by agreement with VASP.", "The gap in r²SCAN+rVV10 is usually too narrow, but the 4f levels that are left out, above all Pr's and Tb's, can really lie inside a wide gap, and make the real one narrower still."], "caution": "Some of these results are doubtful; see the notes after them.", "structure": {"cell": {"a": 11.095}, "sites": [["Cs", "8c", 0.25, 0.25, 0.25], ["K", "4a", 0, 0, 0], ["Tb", "4b", 0.5, 0.5, 0.5], ["Cl", "24e", 0.2635, 0, 0]], "relaxed_in": "r²SCAN+rVV10", "starting_structure": "a calculated one from the Materials Project"}, "values": {"conductivity_W_per_m_K": null}, "ground_state": {"method": "r²SCAN+rVV10", "program": "our DFT code", "energy_above_hull_meV_per_atom": 13, "magnetic_order_without_4f_moments": "none"}, "notes_on_the_results": {"notes": ["No conductivity was calculated, since the Boltzmann equation needs every phonon to be real.", "There are imaginary modes at 6 of the 6 wavevectors that were calculated. The lowest calculated mode is 43i cm⁻¹ at Γ. It has 100% of its kinetic energy on Cl. Cl moves furthest. So the crystal would distort at 0 K, unless zero-point motion prevents it. Heat can make such a structure stable, which harmonic phonons can't show.", "The remaining notes are on the crystal's structure and ground state.", "Another structure of this formula, one from Alexandria in space group P2_1/c, lies 10 meV per atom below the crystal."]}, "run_times": {"this_property": ["Our DFT code, r²SCAN+rVV10 single point, 5 runs (10 atoms, 32 k-points): 13 to 26 s each on 4 vCPUs (AMD EPYC), summing to 1.8 min.", "Our DFT code, r²SCAN+rVV10 single point, 20 runs: from 8 s (20 atoms, 16 k-points) to 21 s (40 atoms, 8 k-points) on 16 vCPUs (AMD EPYC), summing to 5.1 min.", "Our DFT code, r²SCAN DFPT permittivity and Born charges with their ground state (10 atoms, 3×3×3 k-mesh, 4×4×4 k-mesh for the field's response in a reduced basis, 8×8×8 k-mesh for the sum of the electric susceptibility): 2.8 min on 4 vCPUs (AMD EPYC).", "phonopy, phonon spectrum and thermal properties from given force constants (10 atoms): 2 s on 4 vCPUs (AMD EPYC).", "phonopy, phonon density of states from given force constants (10 atoms): 2 s on 4 vCPUs (AMD EPYC).", "Together these used 1.7 vCPU-hours."]}}